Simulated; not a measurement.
{"formula": "BaCa2IrO5", "space_group": "Immm", "property": "Bader charges", "method": {"name": "r²SCAN, with Bader's analysis of the density", "program": "our DFT code", "known_error": "In our tests on over 100 crystals, our DFT code's and VASP's mean charges of an element differed by 0.01 e in the median, and by about 0.3 e at most, in perchlorates, where our DFT code's match a calculation with all the electrons."}, "notes": ["Sites are numbered by element in the order of the structure's list, and are given only where an element's atoms differ by 0.05 e or more.", "A Bader charge is not an oxidation state: in a salt it's usually smaller, and in an alloy it also counts how the atoms share the space.", "Our own script averages the atoms' charges, and gives any maximum of the density on a bond between two like atoms of a non-metal or metalloid to those atoms.", "Electrons between the atoms, as in an electride, count as an atom's unless the density has a maximum there.", "The values leave out spin–orbit coupling."], "values": {"mean_charges_e": {"Ba": 1.55, "Ca": 1.56, "Ir": 1.71, "O": -1.28}, "charges_of_unlike_sites_e": {"O1": -1.12, "O2": -1.32}, "mean_basin_volumes_Å3": {"Ba": 23.0, "Ca": 11.8, "Ir": 11.6, "O": 13.4}}, "structure": {"cell": {"a": 3.791, "b": 5.825, "c": 11.329}, "sites": [["Ba", "2a", 0, 0, 0], ["Ca", "4j", 0.5, 0, 0.2851], ["Ir", "2c", 0.5, 0.5, 0], ["O", "2d", 0.5, 0, 0.5], ["O", "8l", 0, 0.2341, 0.364]], "relaxed_in": "r²SCAN", "starting_structure": "a calculated one from the Alexandria database"}, "ground_state": {"method": "r²SCAN", "program": "our DFT code", "energy_above_hull_meV_per_atom": 52, "magnetic_order": "none"}, "notes_on_the_results": {"notes": ["The remaining notes are on the crystal's structure and ground state.", "Spin–orbit coupling takes the ground state's density of states at the Fermi level from 0.21 to 0.26 per eV per atom."]}, "run_times": {"this_property": ["Our DFT code, r²SCAN single point with Bader charges (9 atoms, 648 k-points, spin-polarised): 27 s on 16 vCPUs (AMD EPYC)."]}}